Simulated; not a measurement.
{"formula": "Ni3Zn2Ga2", "space_group": "R-3m", "property": "optical response and colour of a metal", "method": {"name": "r²SCAN", "program": "dft", "known_error": "In our tests on 21 metals, its reflectance near 633 nm missed the measured one by 4 percentage points in the median, but by 19 to 28 in copper, TiN and AuAl₂, and in an earlier test by 38 in VN."}, "notes": ["The spectrum is that of independent particles, without local fields or spin–orbit coupling. The free electrons' damping isn't calculated, but taken as 0.1 eV. The transitions between bands are smeared by 0.1 eV, and their lifetimes, which would smooth peaks and dips, are left out.", "A reflectance is a flat surface's at normal incidence, and the colour is that of its mirror reflection in daylight. They and ε are means over polarisations. The film is free-standing and has that mean ε, and the sunlight is AM1.5G. The sphere is far smaller than the wavelength, and a value for a range is a mean over photon energy. The dip is the lowest clear local minimum from 390 to 750 nm, and its place is only rough.", "The lowest plasmon is taken as the first energy at which ε₁ rises through zero with an ε₂ under 2, or under 5 if that zero is sharp. The strongest peak of energy loss can lie far higher. Over 8 eV ε₁ often grazes zero, so the plasmon can be many eV wide, and another zero could have counted. Its energy hasn't been tested against measurement."], "values": {"unscreened_plasma_energy_of_free_electrons_eV": 5.67, "least_unscreened_plasma_energy_over_polarisations_eV": 4.61, "polarisation_of_plasmon_and_onset": "across c", "lowest_plasmon_eV": 14.53, "interband_onset_eV": null, "reflectance_percent": {"450 nm": 37, "550 nm": 57, "633 nm": 66, "650 nm": 68}, "permittivity_at_633_nm": {"ε1": -10, "ε2": 13}, "dip_in_reflectance": {"wavelength_nm": 440, "reflectance_percent": 36}, "interband_ε2": {"0.5 eV": 31, "0.75 eV": 24, "1 eV": 36, "1.25 eV": 31, "1.5 eV": 26, "2 eV": 12, "3 eV": 9.0, "5 eV": 8.6}, "plasmonic_quality_−ε1/ε2_at_633_nm": 0.77, "colour_CIELAB": {"L*": 80, "a*": 1, "b*": 20, "C*": 20}, "sunlight_absorbed_by_an_opaque_piece_percent": 37, "daylight_through_a_10_nm_film_percent": 37, "width_of_hyperbolic_range_eV": 0.0, "absorption_of_a_small_sphere_in_water_um2_per_um3": {"400 to 700 nm": 24, "700 to 1350 nm": 4.2}, "mean_interband_ε2_from_800_to_2500_nm": 30}, "structure": {"cell": {"a": 4.012, "c": 19.304}, "sites": [["Ni", "3a", 0, 0, 0], ["Ni", "6c", 0, 0, 0.2603], ["Zn", "6c", 0, 0, 0.1324], ["Ga", "6c", 0, 0, 0.3873]], "relaxed_in": "r²SCAN", "starting_structure": "a calculated one from the Alexandria database"}, "ground_state": {"method": "r²SCAN", "program": "dft", "energy_above_hull_meV_per_atom": 27, "magnetic_order": "none"}, "notes_on_the_results": {"notes": ["The free electrons' plasma energy is 5.67 eV (6.1 across c and 4.6 along c). The plasmon is given for light polarised across c, where the crystal conducts best. That polarisation's ε₁ first rises through zero at 2.71 eV, but with an ε₂ of 7.8 that is too damped to count as a plasmon. The lowest zero that is sharp, or has little loss, is the plasmon at 14.53 eV.", "Up to 8 eV, the mean ε₂ of the transitions between bands has local peaks of 36 at 1.0 eV and 13 at 4.1 eV. For light polarised across c, the ε₂ of the transitions between bands is already over 1 at 0.3 eV, the lowest energy that is looked at, so no onset is given. A clear window, in which it stays under 1 just above the plasmon, is looked for only where the plasmon lies under 5 eV.", "Between 0.5 and 5 eV, a small sphere of it in water absorbs with its most prominent peak at 2.56 eV, where its cross-section for each volume is 33 μm² per μm³ and ε is −2.3 + 8.0i for the polarisation that absorbs most. By 5 eV that cross-section has risen further, to 60. The sphere's plasmon needs ε₁ near −3.5 and a small ε₂.", "From 0.91 eV to 1.45 eV, ε₁ is negative for one polarisation and positive for another, and that is the widest of several such stretches. But to count as hyperbolic it has to be larger in size than ε₂ in both, and no such range is 0.05 eV wide. Within that stretch it comes nearest at 1.08 eV, where ε is −25 + 44i across c and 9.9 + 29i along c."]}, "run_times": {"this_property": ["r²SCAN single point with independent-particle optics (7 atoms, 864 k-points, 97 bands, k·p interpolation between the k-points): 99 s on 4 vCPUs (AMD EPYC)."]}}